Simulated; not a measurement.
{"formula": "CuCr2(P2O7)2", "space_group": "P2_1/c", "property": "band gap", "method": {"name": "HSE06, without phonons or spin–orbit coupling", "program": "dft", "known_error": "In our tests on 44 magnetic insulators of 3d metals, HSE06 missed the measured gap, mostly an edge of absorption, by 0.7 eV on average, and was usually too wide."}, "notes": ["Whether the gap is direct is judged in the zone of the magnetic cell, which is twice as large as the crystal's primitive cell and folds its bands.", "Excitations within a partly filled d shell can absorb light far below this gap.", "The remaining notes are on the crystal's structure and ground state.", "r²SCAN+U can choose the wrong magnetic order, or give one to a crystal that really has none."], "values": {"band_gap_eV": 3.75, "gap_type": "direct", "least_direct_gap_eV": 3.75, "sizes_of_the_largest_moments_within_atomic_spheres_μB": {"Cr": 2.42, "Cu": 0.77}}, "structure": {"cell": {"a": 6.564, "b": 5.139, "c": 16.539, "beta": 111.19}, "sites": [["Cu", "2a", 0, 0, 0], ["Cr", "4e", 0.2111, 0.2449, 0.8841], ["P", "4e", 0.1144, 0.2531, 0.6698], ["P", "4e", 0.4564, 0.2235, 0.5966], ["O", "4e", 0.0225, 0.539, 0.8859], ["O", "4e", 0.0448, 0.5184, 0.621], ["O", "4e", 0.1226, 0.2215, 0.2603], ["O", "4e", 0.2613, 0.1996, 0.0127], ["O", "4e", 0.3591, 0.222, 0.6726], ["O", "4e", 0.3646, 0.5794, 0.3798], ["O", "4e", 0.4756, 0.0526, 0.4108]], "relaxed_in": "r²SCAN+U (U = 1 eV on Cr)", "starting_structure": "a guess, made by putting other elements into another crystal's structure, and relaxing or resizing it with learned potentials"}, "ground_state": {"method": "r²SCAN+U", "program": "dft", "energy_above_hull_meV_per_atom": 0, "band_gap_eV": 1.59, "magnetic_order": "antiferromagnetic"}, "run_times": {"this_property": ["HSE06 single point with band energies (84 atoms, 4 k-points, bands at 8 k-points, spin-polarised): 2.5 min on 32 vCPUs (AMD EPYC)."]}}